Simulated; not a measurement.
{"formula": "AgCd2GaSe4", "space_group": "I-42m", "property": "band gap under pressure", "method": {"name": "r²SCAN+rVV10, from cells of slightly less and more volume with the shape and atoms relaxed, at 0 K", "program": "dft", "known_error": "In our tests of r²SCAN on nine mostly stiff crystals without moments, the gap's dE/d ln V was on average 1.0 eV from the measured one and its dE/dP 7 meV per GPa, though a soft crystal's error per GPa can be many times that."}, "notes": ["The remaining notes are on the crystal's structure and ground state.", "r²SCAN+rVV10 puts Cu's and Ag's filled d levels too high, so such a compound's gap is typically 0.6 to 1.1 eV too narrow, and can close."], "structure": {"cell": {"a": 6.056, "c": 11.52}, "sites": [["Ag", "2a", 0, 0, 0], ["Cd", "4d", 0, 0.5, 0.25], ["Ga", "2b", 0, 0, 0.5], ["Se", "8i", 0.2333, 0.2333, 0.383]], "relaxed_in": "r²SCAN+rVV10", "starting_structure": "a calculated one from the Alexandria database"}, "values": {"gap_slope_with_pressure_meV_per_GPa": 40.8, "gap_slope_with_log_volume_eV": -2.32, "least_direct_gap_slope_with_log_volume_eV": -2.32, "hydrostatic_bulk_modulus_GPa": 57.0}, "ground_state": {"method": "r²SCAN+rVV10", "program": "dft", "energy_above_hull_meV_per_atom": 2, "band_gap_eV": 0.88, "magnetic_order": "none"}, "notes_on_the_results": {"notes": ["With 2% less and more volume (steps of 0.02 in ln V), and the shape and atoms relaxed, the pressure changes by +1.19 and −1.09 GPa, which is a bulk modulus of 57.0 GPa. Each 1% of volume changes a by 0.29% and c by 0.42%.", "The r²SCAN+rVV10 gap changes by +47 meV when squeezed and by −46 meV when stretched, so dE/d ln V is −2.32 eV and dE/dP is 40.8 meV per GPa.", "The gap stays direct, so the least direct gap has nearly the same slope."]}, "run_times": {"this_property": ["r²SCAN+rVV10 relaxation in a fixed cell, 7 runs (8 atoms, 200 k-points): from 12 s (2 steps) to 38 s (3 steps) on 16 vCPUs (AMD EPYC), summing to 2.6 min.", "r²SCAN+rVV10 single point with band energies, 3 runs (8 atoms, 5×5×5 k-mesh, bands at 37 k-points): 36 s each on 4 vCPUs (Intel Xeon), summing to 1.8 min.", "Together these used 48 vCPU-minutes."]}}